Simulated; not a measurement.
{"formula": "Rb2NpPuO6", "space_group": "Fm-3m", "property": "relaxed structure and formation energy", "method": {"name": "r²SCAN+U (U = 1 eV on Np and 1 eV on Pu)", "program": "dft", "known_error": "On 18 oxides and halides of Np and Pu in our tests, each left out of the fit of its elements' energies, it missed measured formation enthalpies by 0.04 eV per atom on average, but, partly against estimated enthalpies, it put some halides 0.05 to 0.27 too low."}, "notes": ["A learned potential took the relaxation's first steps, and DFT finished it. No distortion of lower symmetry was looked for, except any that an order of spins or orbitals brings, so the crystal may be unstable against one.", "The values with spin–orbit coupling rest on a further run, with no atom moved and the spins started along c. All the others leave it out.", "The hull is built from a list of measured and predicted phases of these elements, in the same method. Most of those were relaxed by a learned potential and then loosely by DFT, which in a few left the potential's cell as it was.", "The energies of the metals with a U, and of O₂, F₂ and Cl₂, each have a shift that is fitted to measured formation enthalpies.", "The density takes Pu's mass number as 244.", "The formation energy is relative to bcc Rb, Np's fitted energy, Pu's fitted energy and O₂'s fitted energy.", "Our list of phases has no other structure of this formula, so none was compared.", "The moments on neptunium and plutonium are the spins alone, without the orbital moment, which opposes the spin and is usually as large or larger. The real moments on neptunium and plutonium, and their order, may be quite different, or they may vanish.", "Neptunium and plutonium have no stable isotopes, so this crystal is radioactive.", "Its gap is called direct or indirect in the zone of the magnetic cell, which is twice as large as the crystal's primitive cell and folds its bands.", "The formation energy isn't corrected for spin–orbit coupling.", "In our tests on NpO₂ and PuO₂, the gap in r²SCAN+U was 0.9 to 1.4 eV too narrow (against the measured gaps in McCleskey et al., J. Appl. Phys. 113, 013515, 2013).", "With spin–orbit coupling a gap in r²SCAN+U is usually too narrow, so it needn't be nearer the real one than the gap without.", "r²SCAN+U can choose the wrong magnetic order, or give one to a crystal that really has none."], "caution": "Some of these results are doubtful; see the notes after them.", "structure": {"cell": {"a": 8.64}, "sites": [["Rb", "8c", 0.25, 0.25, 0.25], ["Np", "4a", 0, 0, 0], ["Pu", "4b", 0.5, 0.5, 0.5], ["O", "24e", 0.2408, 0, 0]], "relaxed_in": "r²SCAN+U (U = 1 eV on Np and 1 eV on Pu)", "before_relaxation": {"source": "a calculated one from the Alexandria database", "space_group": "Fm-3m", "cell": {"a": 8.655}, "sites": [["Rb", "8c", 0.25, 0.25, 0.25], ["Np", "4a", 0, 0, 0], ["Pu", "4b", 0.5, 0.5, 0.5], ["O", "24e", 0.2445, 0, 0]]}}, "values": {"formation_energy_eV_per_atom": -2.879, "energy_above_hull_meV_per_atom": 64, "band_gap_eV": 1.66, "gap_is_direct": false, "least_direct_gap_eV": 1.73, "density_g_per_cm3": 7.7, "volume_Å3_per_atom": 16.12, "magnetic_order": "antiferromagnetic", "kind_of_order_is_decided_in_this_method": false, "net_moment_μB_per_formula_unit": 0.0, "band_gap_with_spin_orbit_eV": 1.5, "dimensions_of_bonding": 3, "is_polar": false, "nearest_neighbours_Å": {"Np–O": 2.08, "Pu–O": 2.24, "Rb–O": 3.06}, "neighbours": {"Rb": "12 O at 3.06 Å [RbO₁₂ cuboctahedron]", "Np": "6 O at 2.08 Å [NpO₆ octahedron]", "Pu": "6 O at 2.24 Å [PuO₆ octahedron]", "O": "1 Np at 2.08 Å, 1 Pu at 2.24 Å and 4 Rb at 3.06 Å"}, "shortest_distances_of_other_pairs_Å": {"Rb–Np": 3.74, "Rb–Pu": 3.74}, "lowest_mixture_of_other_formulas": [{"formula": "Rb2NpO4", "space_group": "I4/mmm", "share_of_atoms": 0.7, "formation_energy_eV_per_atom": -2.655, "structure_is_from": "the Materials Project"}, {"formula": "PuO2", "space_group": "Fm-3m", "share_of_atoms": 0.3, "formation_energy_eV_per_atom": -3.613, "structure_is_from": "the Materials Project"}], "energy_above_that_mixture_meV_per_atom": 64}, "notes_on_the_results": {"notes": ["Through its 6 O, Np shares corners with 6 Pu. Through its 6 O, Pu shares corners with 6 Np. That count leaves out Rb.", "The magnetic order is undecided, since the lowest states are too close to rank with confidence.", "The gap depends on the order: in r²SCAN+U and on the same k-points, another state, with a net moment of 5.0 μB per formula unit, has a gap that is 0.15 eV narrower.", "An order of the f orbitals strains the crystal by up to 0.5% and shifts atoms by up to 0.02 Å, which is averaged out in the structure that is given.", "Occupations of the f shells' natural orbitals, out of 1 for each spin, with U = 1 eV on Np and 1 eV on Pu: Np, majority 1.00, 0.37, 0.36, 0.35, 0.14 × 3 and minority 0.25 × 2, 0.24, 0.13 × 2, 0.12, 0.00; Pu, majority 0.99, 0.98 × 3, 0.17, 0.15, 0.10 and minority 0.12 × 2, 0.11, 0.04 × 3, 0.00. These 5f orbitals are found without spin–orbit coupling, which would mix them, so the real states are combinations of them.", "The electrons with a U may settle in several states, and this is the lowest that a search found in this cell. The orbitals with a U have less symmetry than the starting structure, and the atoms were free to follow."]}, "run_times": {"relaxation_and_ground_state": ["The learned potential PET-OMat, first guess at the structure, which DFT may not use (10 atoms): 6 s on 4 vCPUs (AMD EPYC).", "r²SCAN+U single point, 13 runs (spin-polarised): from 16 s (10 atoms, 4×4×4 k-mesh) to 3.1 min (20 atoms, 32 k-points, light settings) on 4 vCPUs (Intel Xeon), summing to 13 min.", "r²SCAN+U single point, 2 runs (40 atoms, 16 k-points, spin-polarised, light settings): 47 to 58 s each on 16 vCPUs (Intel Xeon).", "r²SCAN+U search for the lowest filling of the orbitals, 3 runs (spin-polarised, light settings): from 51 s (20 atoms, 8 k-points) to 1.8 min (10 atoms, 16 k-points) on 4 vCPUs (Intel Xeon), summing to 4.3 min.", "r²SCAN+U relaxation, 4 runs (10 atoms, 4×4×4 k-mesh, spin-polarised): from 87 s (4 steps) to 2.0 min (6 steps) on 4 vCPUs (Intel Xeon), summing to 6.7 min.", "r²SCAN+U relaxation, 3 runs (spin-polarised): from 30 s (10 atoms, 6×6×6 k-mesh, 2 steps) to 4.2 min (20 atoms, 108 k-points, 4 steps) on 16 vCPUs (Intel Xeon), summing to 5.4 min.", "r²SCAN+U single point with band energies, 3 runs (20 atoms, spin-polarised): from 41 s (24 k-points, bands at 13 k-points) to 1.9 min (108 k-points, bands at 27 k-points) on 16 vCPUs (Intel Xeon), summing to 4.0 min.", "r²SCAN+U+SOC single point with band energies, 2 runs (20 atoms, 24 k-points): 3.0 min (bands at 13 k-points) and 28 min (with a search for the band edges over many further k-points) on 16 vCPUs (Intel Xeon).", "Together these used 13 vCPU-hours."]}}